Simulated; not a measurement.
{"formula": "BiSbO4", "space_group": "C2/c", "property": "point defect", "of": {"defect": "Bi on Sb's site"}, "method": {"name": "HSE06 supercell at one k-point, with the atoms held where r²SCAN left them after a search in PBEsol, and corrected for its size", "program": "VASP 6.6.1, with our DFT code for the band gap and the permittivities, and pydefect 0.10.1 for the correction", "known_error": "This sort of defect wasn't checked systematically, but donors' levels deeper than 0.1 eV were 0.3 eV from measured ones on average, and anion vacancies' 0.5 eV."}, "notes": ["Charges from +2 to −2 were calculated, in a supercell of 60 atoms whose images lie 9.5 Å apart. There, at one mean-value k-point, away from Γ, VASP relaxed 18 defect structures with PBEsol, and then, with r²SCAN, the best at each charge that the defect held. A relaxation stops, often at its first step in the second functional, once it is predicted to gain under 4 meV more in the first or 8 meV in the second, and that gain is counted. One that runs out of steps may have up to 50 meV left. The size correction (after Kumagai and Oba) uses a static permittivity of 15 to 25 by axis.", "An electron that might trap itself beside it wasn't sought. Only the nearest neighbours are listed, so longer bonds may be left out.", "In such a compound of Bi, HSE06's gap may be too wide as well as too narrow, and the levels' depths err with it.", "The remaining notes are on the crystal's structure and ground state.", "With spin–orbit coupling a gap in r²SCAN is usually too narrow, so it needn't be nearer the real one than the gap without."], "caution": "Some of these results are doubtful; see the notes after them.", "values": {"host_band_gap_eV": 4.29, "stable_charges": null, "transition_levels": [{"charges": "+1/0", "above_valence_band_eV": null, "below_conduction_band_eV": null}, {"charges": "0/-2", "above_valence_band_eV": 2.86, "below_conduction_band_eV": 1.44}]}, "structure": {"cell": {"a": 12.056, "b": 4.917, "c": 5.507, "beta": 104.96}, "sites": [["Bi", "4e", 0, 0.2379, 0.25], ["Sb", "4c", 0.25, 0.25, 0], ["O", "8f", 0.0963, 0.0921, 0.9614], ["O", "8f", 0.1879, 0.4599, 0.6828]], "relaxed_in": "r²SCAN", "starting_structure": "a measured one from the Crystallography Open Database"}, "ground_state": {"method": "r²SCAN", "program": "our DFT code", "energy_above_hull_meV_per_atom": 0, "magnetic_order": "none"}, "notes_on_the_results": {"notes": ["VASP then ran HSE06 on five of the defect's structures and on the perfect cell, with the atoms held. Those are the states that were stable in r²SCAN or might become so, and the hybrid hasn't tested any other charge. The valence-band top is the perfect cell's highest level, moved by r²SCAN's step from its k-point to the true top, and the gap of 4.3 eV is HSE06's by our DFT code. These values leave out spin–orbit coupling, which narrows the ground state's gap by 0.19 eV.", "The study in r²SCAN has these doubts. A hole traps itself beside it by 0.28 eV, and in the perfect crystal by 0.43 eV, so the defect hardly binds it, and the energy and levels at a charge of +1 aren't counted. The hybrid ran only on its structures, so a level beside a charge of +1 isn't settled here either.", "As the Fermi level rises through the gap, the defect's charge seems to go from +1 to 0, then −2. (+1/0) isn't settled, and came out 0.13 eV above the valence-band top and 4.16 eV below the conduction-band bottom. (0/−2) lies 2.86 eV above the valence-band top and 1.44 eV below the conduction-band bottom. It takes more than one electron at once, but there the charge −1 lies 0.09 eV higher, so near that a negative U isn't shown.", "Counting from the valence-band top, the study from r²SCAN's energies, in the same gap, has (+1/0) at 0.28 eV; (0/−2) at 2.94 eV. That study's energy at a charge of +1 isn't plain r²SCAN's, whose self-interaction tends to spread a carrier. The trapped hole's energy is taken from its orbital, as calculated in the same structure without that carrier. Not all of that study's levels are settled.", "At a charge of 0, it has 6 O at 2.07 to 2.11 Å, where Sb had 6 O at 1.97 to 2.00 Å. At a charge of +1, with one unpaired electron and 69% of the atoms' spin on one O, it has 6 O at 2.06 to 2.21 Å, where Sb had 6 O at 1.97 to 2.00 Å. At a charge of −2, it has 6 O at 2.23 to 2.32 Å, where Sb had 6 O at 1.97 to 2.00 Å.", "At a charge of +2, HSE06 leaves a force of 0.9 eV/Å, net of any in the perfect cell, on an atom of a localised state that misses being stable by 0.02 eV, so that state might gain up to some tenths of an eV by relaxing.", "The remaining notes are on the crystal's structure and ground state.", "Without spin–orbit coupling, a wide gap in r²SCAN of an oxide of Bi is typically within about 10% of the measured edge of absorption."]}, "run_times": {"this_property": ["Our DFT code, r²SCAN single point (12 atoms, 60 k-points): 7 s on 4 vCPUs (AMD EPYC).", "Our DFT code, HSE06 single point with band energies (12 atoms, 48 k-points, bands at 1 k-point): 37 s on 16 vCPUs (AMD EPYC).", "Our DFT code, r²SCAN single point with band energies (12 atoms, 120 k-points, bands at 4 k-points): 11 s on 4 vCPUs (AMD EPYC).", "Our DFT code, r²SCAN DFPT Γ-point phonons, permittivity and Born charges with their ground state (12 atoms, 60 k-points, further k-points of its own for the field's response): 15 s on 16 vCPUs (AMD EPYC).", "pydefect, finite-size charge corrections, 26 runs: 2 to 3 s each on 4 vCPUs, summing to 60 s.", "Its runs, timed or not, include those on the perfect crystal, and the semilocal search for the defect's structures."]}}